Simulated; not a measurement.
{"film": "amorphous In–Zn oxide (In:Zn = 1:2)", "defect": "one added H", "method": "Plane-wave PAW DFT in VASP 6.6.1, with the potentials In_d, Ga_d_GW, Zn, O and H, at 450 eV, in a periodic amorphous cell of about 72 metal atoms, made self-consistent at the one k-point (¼, ¼, ¼). Each run begins with a rough one in PBEsol, which in a charged cell gives a BRMIX warning, as it starts from neutral atoms. Every run is a single point at a structure that r²SCAN relaxed in our DFT code, in a cell that a learned potential had quenched. A defect's structure is a minimum from a search about one site. It needn't be the lowest there, nor its charge the stable one. The cell has one defect for about 100 O, and a uniform background cancels any charge. Its O are matched to the perfect film's by the least movement, which also names any vacant site, and a distance from the defect is from the nearest of that site and its H. r²SCAN and LAK are meta-GGAs, and HSE06 is a screened hybrid. A quadrupole coupling, as NMR sees it, is C_Q = eQV_zz/h, where V_zz is the largest principal value in size of the electric field gradient at the nucleus, with the atoms at rest and no spin. η is that tensor's asymmetry, from 0 to 1, and near 1 the sign of C_Q means little. Q is 2.85783 for ²H, −25.58 for ¹⁷O, 772 for ¹¹⁵In, 107 for ⁷¹Ga and 122 for ⁶⁷Zn, in mb (Pyykkö, Mol. Phys. 116, 1328, 2018), the last good to 8%. The cores are frozen, so their polarisation is left out. The atoms described are any H, any hydroxyl's O, the nearest metal to any H on metal and, where electrons are trapped, the nearby metal or pair of metals whose spheres gain most s electrons in r²SCAN. Beside an H, those must also match the metals that hold the electrons in our DFT code. If that leaves no O or no metal, the most changed one is added, which is that within 4 Å whose 1s level the defect moves most, up or down. In, Ga and Zn count as bonded to O within 2.65, 2.35 and 2.5 Å, and to H within 2.45, 2.2 and 2.25, and H to O within 1.3.", "film's_making": "The film is modelled by 7 cubic, periodic and stoichiometric cells of 156 atoms, with no surface and no hydrogen of their own. A learned potential cooled each from a melt, at 10 K/ps from 1,900 to 700 K, at no pressure. 1 more of this film's cells was dropped for beginning to crystallise. r²SCAN relaxed the cells to zero pressure, though a cube keeps a shear stress of about 1 GPa, and aged them: it put a vacancy (neutral, and +2) or a proton at each O, or a hydride beside each metal atom, relaxed, undid that and relaxed again, and kept any form that was over 0.04 eV lower with no O–O or metal–metal bond. A wider search can still find lower ones. A sputtered or ALD film isn't made so, and its structure may differ.", "known_errors": "Against PySCF's r²SCAN with all electrons in 11 small molecules, the gradients at In, Ga and Zn were on average 10 to 12% too small with the usual potentials, and 2 to 4% with semicore ones, which free the next s and p shells. With either they were about 4% too small at O, and 3% too large at H. In four cells of amorphous InGaZnO₄, semicore potentials raised In's by 10%, Ga's by 9% and Zn's by 4%. No value here is corrected for that. In five defects' cells with the usual potentials, a cutoff of 600 eV or four k-points moved an element's in r²SCAN by under 1% on average. No larger cell was tried, and no second code has repeated a film.", "lab_check": "Against seven measured couplings of Zn, Ga and O in crystalline oxides and hydroxides, r²SCAN's median miss was 20%, which misses our bar of 15%, LAK's 20% and HSE06's 18%. r²SCAN's were 20 to 26% too small at three Ga, 43% at the one Zn, and up to 17% too large at three O. With semicore potentials, which we tried afterwards, its median miss was 18%. We found none at In or H, or in a film.", "series": "Quadrupole couplings: added H atoms in amorphous In–Zn oxide (In:Zn = 1:2)", "cell": {"name": "cell 5, site 81", "atoms_with_no_defect": "In24 Zn48 O84", "side_Å": 12.48, "film's_density_g/cm³": 6.17}, "charge": "−1", "hydrogen_is": "a hydroxyl", "atoms_within_4_Å_of_the_defect_or_described_below,_by_their_numbers_in_this_cell,_xyz_in_Å": "H 156: 0.00 0.00 0.00; O 88: -0.61 0.62 -0.44; In 23: 1.56 -1.68 -0.77; Zn 31: -0.49 2.32 0.62; Zn 57: -0.15 0.38 -2.49; In 19: -2.47 -0.56 -0.63; O 85: -1.62 -2.47 -0.42; O 76: 1.41 2.81 0.38; O 142: -0.23 -1.85 2.60; O 92: -0.97 1.88 2.41; O 81: -2.99 -0.46 1.52; O 97: -1.86 -0.61 -2.77; Zn 42: 1.64 2.62 -1.50; O 77: 3.20 -1.22 0.51; O 140: 1.85 0.66 2.92; In 6: -0.04 0.24 3.57; O 117: 0.09 2.42 -2.66; In 1: -0.63 -3.55 1.12; Zn 47: 2.53 2.12 1.87; O 135: 3.04 1.26 -1.93; O 151: -3.32 1.28 -1.49; O 84: 1.24 -3.77 0.00; O 147: -1.37 3.72 -0.46; O 152: 1.15 -0.38 -3.81", "about_this_form": ["A wider search in r²SCAN has since found a lower form at this site and charge.", "In r²SCAN this form's highest filled level lies over the conduction edge or within 0.3 eV of it, so in a larger cell the band may take its electrons.", "Its H is bonded as at charge +1, and metals nearby trap the two further electrons. Except in Ga-rich films with no In, such forms nearly always lie over their site's form at +1 in HSE06, even with the Fermi level at the conduction edge."], "nuclei": [{"nucleus": "²H of atom 156", "is": "a hydroxyl's H", "neighbours_(and_how_many_O_each_metal_has)": "nearest O at 0.975 and 2.99 Å; its O has Zn at 2.01 Å (4 O), Zn at 2.11 Å (4 O), In at 2.21 Å (6 O)", "C_Q_MHz": {"r²SCAN": 0.275, "LAK": 0.273, "HSE06": 0.276}, "η": {"r²SCAN": 0.02, "LAK": 0.03, "HSE06": 0.02}}, {"nucleus": "¹⁷O of atom 88", "is": "a hydroxyl's O", "neighbours_(and_how_many_O_each_metal_has)": "Zn at 2.01 Å (4 O), Zn at 2.11 Å (4 O), In at 2.21 Å (6 O); H at 0.975 Å", "from_the_defect_Å": 0.98, "in_the_perfect_film": "Zn at 2.04 Å (4 O), Zn at 2.05 Å (4 O), In at 2.13 Å (4 O), In at 2.28 Å (6 O)", "moved_from_there_Å": 0.55, "in_the_perfect_film_in_r²SCAN": {"C_Q_MHz": -2.79, "η": 0.64}, "C_Q_MHz": {"r²SCAN": -5.78, "LAK": -6.04, "HSE06": -5.75}, "η": {"r²SCAN": 0.23, "LAK": 0.19, "HSE06": 0.24}}, {"nucleus": "¹¹⁵In of atom 23", "is": "a metal with a share of the trapped electrons", "neighbours": "O at 2.13, 2.25 and 2.27 Å; nearest metal Zn at 3.07 Å", "from_the_defect_Å": 2.42, "in_the_perfect_film": "O at 2.05, 2.12, 2.13 and 2.23 Å; nearest metal In at 3.22 Å", "moved_from_there_Å": 1.68, "s_electrons_gained_in_r²SCAN": 0.29, "in_the_perfect_film_in_r²SCAN": {"C_Q_MHz": 254, "η": 0.88}, "C_Q_MHz": {"r²SCAN": -290, "LAK": -304, "HSE06": -308}, "η": {"r²SCAN": 0.45, "LAK": 0.42, "HSE06": 0.43}}], "other_atoms_within_4_Å": {"columns": "the atom (and its neighbours), its distance from the defect in Å, C_Q in MHz in the perfect film in r²SCAN, the same here in r²SCAN, LAK and HSE06, and η here in r²SCAN", "rows": ["Zn 31 (4 O) 2.45 -11.9 -16.3 -16.5 -16.8 0.28", "Zn 57 (4 O) 2.53 17.4 21.2 21.5 21.2 0.12", "In 19 (6 O) 2.61 111 95 93 101 0.85", "O 85 (In3) 2.99 4.94 5.18 4.83 5.51 0.08", "O 76 (Zn4) 3.16 1.93 -1.66 -1.52 -1.75 0.51", "O 142 (In3Zn) 3.20 -2.46 3.13 2.91 3.38 0.39", "O 92 (In2Zn2) 3.20 1.78 -2.52 -2.40 -2.64 0.33", "O 81 (In4) 3.38 1.88 1.80 1.71 1.90 0.46", "O 97 (In2Zn2) 3.40 2.62 2.33 2.28 2.36 0.18", "Zn 42 (4 O) 3.44 13.9 13.9 14.3 14.3 0.63", "O 77 (In2Zn2) 3.46 -3.76 1.27 1.13 -1.35 0.74", "O 140 (In3Zn) 3.52 2.14 -2.63 -2.36 -2.82 0.88", "In 6 (6 O, was 5 O) 3.58 -181 -298 -297 -312 0.60", "O 117 (Zn4) 3.60 2.82 2.66 2.49 2.77 0.81", "In 1 (6 O) 3.78 -138 166 165 174 0.51", "Zn 47 (4 O) 3.79 -18.6 17.9 18.2 18.6 0.78", "O 135 (Zn4) 3.81 -2.51 -2.58 -2.50 -2.62 0.23", "O 151 (In3Zn) 3.86 1.29 -1.33 -1.23 -1.31 0.48", "O 84 (In3Zn, was In2Zn) 3.97 1.86 -1.66 -1.62 -1.76 0.98", "O 147 (InZn3) 4.00 -3.15 2.61 2.49 2.73 0.88", "O 152 (Zn4) 4.00 2.08 2.58 2.52 2.63 0.79"]}, "run_times": ["r²SCAN ground state, with core levels and field gradients, in VASP, 2 runs (156 to 157 atoms): 573 to 705 s each on 16 vCPUs (AMD EPYC).", "LAK ground state, with core levels and field gradients, in VASP (157 atoms): 452 s on 16 vCPUs (AMD EPYC).", "HSE06 ground state, with core levels and field gradients, in VASP (157 atoms): 2,216 s on 16 vCPUs (Intel Xeon)."]}